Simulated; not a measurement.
{"formula": "Tl3OI", "space_group": "P6_3/mmc", "property": "effective masses", "method": {"name": "r²SCAN+rVV10 without spin–orbit coupling or phonons, as the bare bands' conductivity masses, averaged over each edge's carriers at 300 K", "program": "The DFT code and BoltzTraP2 26.3.1", "known_error": "Without spin–orbit coupling, masses in compounds of Tl, Pb, Bi, Po or At can be far off, and in our tests on two lead chalcogenides were about four times the measured ones or more."}, "notes": ["A carrier's mass is the harmonic mean over directions.", "The distance to the next band is the least at one k-point, among the states within 0.1 eV of the edge.", "Spin–orbit coupling on its heavy atoms can change the masses markedly.", "The remaining notes are on the crystal's structure and ground state.", "The gap in r²SCAN+rVV10 is typically 20 to 30% too narrow, by our tests.", "With spin–orbit coupling a gap in r²SCAN+rVV10 is usually too narrow, so it needn't be nearer the real one than the gap without."], "caution": "Some of these results are doubtful; see the notes after them.", "structure": {"cell": {"a": 7.179, "c": 6.392}, "sites": [["Tl", "6h", 0.8401, 0.6802, 0.25], ["O", "2a", 0, 0, 0], ["I", "2c", "1/3", "2/3", 0.25]], "relaxed_in": "r²SCAN+rVV10", "starting_structure": "a calculated one, made by putting other elements into a structure from the Materials Project or the Crystallography Open Database and relaxing it with the learned potential PET-OMat"}, "values": {"electron_mass_mₑ": 0.29, "electron_masses_by_direction_mₑ": {"in the ab plane": 0.27, "along c": 0.34}, "electron_density_of_states_mass_mₑ": 1.1, "effective_density_of_conduction_states_at_300_K_per_cm3": 2.8e+19, "conduction_bottom_at": "K", "distance_to_the_next_conduction_band_eV": 0.11, "hole_mass_mₑ": 0.42, "hole_masses_by_direction_mₑ": {"in the ab plane": 0.35, "along c": 0.69}, "hole_density_of_states_mass_mₑ": 0.92, "effective_density_of_valence_states_at_300_K_per_cm3": 2.2e+19, "valence_top_at": "M", "distance_to_the_next_valence_band_eV": 0.55}, "ground_state": {"method": "r²SCAN+rVV10", "program": "dft", "energy_above_hull_meV_per_atom": 0, "magnetic_order": "none"}, "notes_on_the_results": {"notes": ["The conduction band comes within 0.02 eV of its bottom at M too.", "HSE06 puts the conduction bottom at Γ, so the electrons' masses may differ from these."]}, "run_times": {"this_property": ["r²SCAN+rVV10 single point with band energies (10 atoms, 4×4×4 k-mesh, bands at 28 k-points): 12 s on 4 vCPUs (AMD EPYC).", "r²SCAN+rVV10 single point with band energies, 5 runs (10 atoms, 4×4×4 k-mesh): from 7 s (bands at 249 k-points) to 16 s (bands at 320 k-points) on 16 vCPUs (AMD EPYC), summing to 56 s.", "BoltzTraP2, band interpolation and Boltzmann transport (10 atoms, 3 bands, 594 irreducible k-points): 19 s on 4 vCPUs (AMD EPYC).", "Together these used 17 vCPU-minutes."]}}